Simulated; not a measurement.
{"formula": "Al7BN8", "space_group": "Cm", "property": "relaxed structure and formation energy", "method": {"name": "r²SCAN", "program": "dft", "known_error": "On compounds other than oxides and halides in our tests, it missed measured formation enthalpies by 0.06 eV per atom and volumes by 1.6% on average. Its competing phases and elements may have used one too. Put on one zero, their energies agreed within 0.13 meV per atom in nine of ten, but about one magnetic run in fifty ended in another state."}, "notes": ["A learned potential took the relaxation's first steps, and DFT finished it. No distortion of lower symmetry was looked for, except any that an order of spins or orbitals brings, so the crystal may be unstable against one.", "The hull is built from a list of measured and predicted phases of these elements, in the same method. Most of those were relaxed by a learned potential and then loosely by DFT, which in a few left the potential's cell as it was.", "A label such as Al1 counts that element's sites, in the structure's order.", "The formation energy is relative to fcc Al, α-rhombohedral B and N₂ molecules.", "Our list of phases has no other structure of this formula, so none was compared.", "The gap in r²SCAN is typically 20 to 30% too narrow, by our tests."], "caution": "Some of these results are doubtful; see the notes after them.", "values": {"formation_energy_eV_per_atom": -1.464, "energy_above_hull_meV_per_atom": 136, "cohesive_energy_eV_per_atom": 5.82, "band_gap_eV": 4.34, "density_g_per_cm3": 3.3, "volume_Å3_per_atom": 9.81, "magnetic_order": "none", "dimensions_of_bonding": 3, "is_polar": true, "nearest_neighbours_Å": {"B–N": 1.63, "Al–N": 1.84}, "neighbours": {"Al1, Al2, Al3 and Al4": "4 N at 1.84 to 1.92 Å [AlN₄ tetrahedron, angles 105 to 119°]", "Al5": "4 N (1 at 1.85, 1 at 1.88 and 2 at 1.93 Å) [AlN₄ tetrahedron, angles 104 to 119°]", "B": "4 N (1 at 1.63, 1 at 1.68 and 2 at 1.71 Å)", "N1 and N4": "4 Al at 1.84 to 1.88 Å", "N2, N3 and N5": "1 B at 1.63 to 1.71 Å and 3 Al at 1.89 to 1.93 Å", "N6": "4 Al (1 at 1.85, 2 at 1.86 and 1 at 1.88 Å)"}, "shortest_distances_of_other_pairs_Å": {"Al–Al": 2.97}, "lowest_mixture_of_other_formulas": [{"formula": "AlN", "space_group": "P6_3mc", "share_of_atoms": 0.875, "formation_energy_eV_per_atom": -1.631, "structure_is_from": "the Materials Project"}, {"formula": "BN", "space_group": "P6_3/mmc", "share_of_atoms": 0.125, "formation_energy_eV_per_atom": -1.379, "structure_is_from": "the Materials Project"}], "energy_above_that_mixture_meV_per_atom": 136}, "structure": {"cell": {"a": 9.765, "b": 6.091, "c": 7.182, "beta": 132.7}, "sites": [["Al", "2a", 0, 0, 0], ["Al", "2a", 0.0951, 0, 0.6771], ["Al", "2a", 0.5158, 0, 0.004], ["Al", "4b", 0.2637, 0.2519, 0.5113], ["Al", "4b", 0.3422, 0.2446, 0.1726], ["B", "2a", 0.5887, 0, 0.6741], ["N", "2a", 0.3235, 0, 0.0039], ["N", "2a", 0.4203, 0, 0.6709], ["N", "2a", 0.7938, 0, 0.9766], ["N", "2a", 0.9055, 0, 0.6749], ["N", "4b", 0.0727, 0.2707, 0.5221], ["N", "4b", 0.1504, 0.2458, 0.1743]], "relaxed_in": "r²SCAN", "before_relaxation": {"source": "an ordered model of a disordered alloy, made by putting other elements into a structure from the Materials Project or the Crystallography Open Database and relaxing it with the learned potential PET-OMat", "space_group": "Cm", "cell": {"a": 9.829, "b": 6.134, "c": 7.234, "beta": 132.73}, "sites": [["Al", "2a", 0, 0, 0], ["Al", "2a", 0.095, 0, 0.6768], ["Al", "2a", 0.5167, 0, 0.0043], ["Al", "4b", 0.2639, 0.2517, 0.5117], ["Al", "4b", 0.3426, 0.2445, 0.1726], ["B", "2a", 0.5892, 0, 0.6741], ["N", "2a", 0.324, 0, 0.0037], ["N", "2a", 0.4213, 0, 0.671], ["N", "2a", 0.7928, 0, 0.9752], ["N", "2a", 0.9057, 0, 0.6749], ["N", "4b", 0.0731, 0.2719, 0.5233], ["N", "4b", 0.1507, 0.2455, 0.1748]]}}, "notes_on_the_results": {"notes": ["Through their 4 N, Al1 and Al3 each share corners with 11 Al (Al–N–Al 102 to 113°) and 1 B. Through their 4 N, Al2, Al4 and Al5 each share corners with 10 Al (Al–N–Al 102 to 113°) and 2 B. Through its 4 N, B shares corners with 12 Al.", "No moments survive from a start with parallel spins.", "Whether the band gap is direct is left open, since the calculated cell is nearly 4 copies of a smaller one, whose bands it folds together."]}, "run_times": {"relaxation_and_ground_state": ["The learned potential PET-MAD, first guess at the structure, which DFT may not use (16 atoms): 8 s on 4 vCPUs (AMD EPYC).", "r²SCAN single point, 2 runs (16 atoms): 9 s (4×4×4 k-mesh, spin-polarised) and 9 s (240 k-points) on 4 vCPUs (AMD EPYC).", "r²SCAN relaxation (16 atoms, 4×4×4 k-mesh, 4 steps): 8 s on 4 vCPUs (AMD EPYC 9R45).", "r²SCAN single point with band energies (16 atoms, 4×4×4 k-mesh, bands at 134 k-points): 9 s on 16 vCPUs (AMD EPYC).", "r²SCAN single point with band energies (16 atoms, 4×4×4 k-mesh, bands at 5 k-points): 6 s on 4 vCPUs (AMD EPYC).", "Together these used 5.1 vCPU-minutes."]}}